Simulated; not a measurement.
{"formula": "ErAgUS4", "space_group": "Imma", "property": "magnetic ground state among collinear orders", "method": {"name": "r²SCAN+rVV10", "program": "our DFT code", "known_error": "On compounds of Ce, Yb and the actinides in our tests, it told rightly whether a magnet has a net moment or is an antiferromagnet in 29 of 41, and gave moments to 30 of 43 that have no magnetic order. Its competing phases and elements may have used any of our builds. Put on one zero, their energies agreed within 0.13 meV per atom in nine of ten, but about one magnetic run in fifty ended in another state."}, "notes": ["The moments are spins alone, and a site's is that within a sphere whose radius is about 0.4 of its atom's shortest bond.", "A label such as S1 counts that element's sites, in the structure's order.", "The values with spin–orbit coupling rest on a further run, with no atom moved and the spins started along c. All the others leave it out. That run, and the one without it on the same k-points, are VASP's in r²SCAN, since our DFT code can't add it with our PAW files that hold 4f electrons in the core. VASP's hold them there too. A small change in an actinide's spin doesn't show that the coupling matters little.", "The polarisation is averaged over about 0.1 eV.", "Er is calculated as trivalent, with its 4f electrons held in the core, so their moment and levels are left out. Its PAW file is pslibrary's, regenerated with an added f projector that was set by agreement with VASP.", "A partly filled 5f shell has several states in r²SCAN, and a calculation can end in one that is up to 0.1 eV per atom above the lowest, with another gap and another ranking of the magnetic orders.", "The moments on uranium are the spins alone, without the orbital moment, which opposes the spin and is usually as large or larger. The real moments on uranium, and their order, may be quite different, or they may vanish.", "The ground state's values with spin–orbit coupling are our DFT code's without it, plus the changes that VASP finds in r²SCAN, since our DFT code can't add it with our PAW files that hold 4f electrons in the core.", "r²SCAN+rVV10 can give a metal moments that are too large, or that the real one lacks, and can choose the wrong order."], "caution": "Some of these results are doubtful; see the notes after them.", "structure": {"cell": {"a": 7.75, "b": 8.087, "c": 11.088}, "sites": [["Ag", "4e", 0, 0.25, 0.6352], ["Er", "4c", 0.25, 0.25, 0.25], ["U", "4a", 0, 0, 0], ["S", "8h", 0, 0.0184, 0.2426], ["S", "8i", 0.2347, 0.25, 0.0066]], "relaxed_in": "r²SCAN+rVV10", "starting_structure": "a calculated one from the Alexandria database"}, "values": {"magnetic_order_without_4f_moments": "ferromagnetic", "kind_of_order_is_decided_in_this_method": false, "net_moment_without_4f_moments_μB_per_formula_unit": 2.0, "magnetisation_without_4f_moments_T": 0.13, "site_moments_without_4f_moments_μB": {"U": 1.9, "S1": -0.03, "S2": -0.05}, "spin_polarisation_at_fermi_level_percent_without_4f_moments": 100, "whole_band_gap_of_the_insulating_spin_eV": 2.19, "with_spin_orbit": {"sizes_of_spin_moments_without_4f_moments_μB": {"U": 1.89}, "net_spin_moment_without_4f_moments_μB_per_formula_unit": 1.92}, "without_it_on_the_same_k_points": {"sizes_of_spin_moments_without_4f_moments_μB": {"U": 1.9}, "net_spin_moment_without_4f_moments_μB_per_formula_unit": 2.0}, "list_of_orders": [{"order": "parallel spins", "energy_meV_per_magnetic_atom": 0}, {"order": "spins opposed in none of the U–U pairs at 4.04 Å and half at 6.76 Å", "energy_meV_per_magnetic_atom": 3.2}, {"order": "spins opposed in none of the U–U pairs at 4.04 Å and all at 6.76 Å", "energy_meV_per_magnetic_atom": 6.1}, {"order": "spins opposed in half of the U–U pairs at 4.04 Å and half at 6.76 Å", "energy_meV_per_magnetic_atom": 17.1}, {"order": "spins opposed in all of the U–U pairs at 4.04 Å and half at 6.76 Å", "energy_meV_per_magnetic_atom": 21}]}, "ground_state": {"method": "r²SCAN+rVV10", "program": "our DFT code", "energy_above_hull_meV_per_atom": 33}, "notes_on_the_results": {"notes": ["By their coarse meshes of k-points, the list's energies can be several meV off.", "The magnetic order is undecided, since the lowest states are too close to rank with confidence. One of them has opposed spins and no net moment, and the values are for another.", "This is the lowest state found from nine collinear starts. The list's distances and energies, per U, are from rougher runs with fewer k-points, on the structure relaxed from parallel spins. With the full k-points, and relaxed only where that promised a gain, the best other state lies 3.1 meV per U higher. The list leaves out further states, from +24 up.", "It is a half-metal, with its gap in the minority spin. r²SCAN puts the filled 5f levels of uranium too high and the empty ones too low, which can close a gap, and then makes its magnetic order and spin polarisation unreliable.", "The ground state's bands, in r²SCAN+rVV10, touch or overlap only slightly, and that functional can close a real gap.", "Spin–orbit coupling takes the ground state's density of states at the Fermi level from 0.09 to 0.15 per eV per atom."]}}